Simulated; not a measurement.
{"formula": "Nb4AgAu5", "space_group": "P4/mmm", "property": "Bader charges", "method": {"name": "r²SCAN, with Bader's analysis of the density", "program": "our DFT code", "known_error": "In our tests on over 100 crystals, our DFT code's and VASP's mean charges of an element differed by 0.01 e in the median, and by about 0.3 e at most, in perchlorates, where our DFT code's match a calculation with all the electrons."}, "notes": ["Sites are numbered by element in the order of the structure's list, and are given only where an element's atoms differ by 0.05 e or more.", "A Bader charge is not an oxidation state: in a salt it's usually smaller, and in an alloy it also counts how the atoms share the space.", "Our own script averages the atoms' charges, and gives any maximum of the density on a bond between two like atoms of a non-metal or metalloid to those atoms.", "Electrons between the atoms, as in an electride, count as an atom's unless the density has a maximum there.", "The values leave out spin–orbit coupling."], "values": {"mean_charges_e": {"Nb": 1.04, "Ag": 0.12, "Au": -0.86}, "charges_of_unlike_sites_e": {"Au1": -1.03, "Au2": -0.61, "Au3": -1.02}, "mean_basin_volumes_Å3": {"Nb": 14.5, "Ag": 16.3, "Au": 19.9}}, "structure": {"cell": {"a": 2.892, "c": 20.793}, "sites": [["Nb", "2g", 0, 0, 0.1998], ["Nb", "2g", 0, 0, 0.3999], ["Ag", "1a", 0, 0, 0], ["Au", "1d", 0.5, 0.5, 0.5], ["Au", "2h", 0.5, 0.5, 0.1017], ["Au", "2h", 0.5, 0.5, 0.2998]], "relaxed_in": "r²SCAN", "starting_structure": "a calculated one from the Alexandria database"}, "ground_state": {"method": "r²SCAN", "program": "our DFT code", "energy_above_hull_meV_per_atom": 37, "magnetic_order": "none"}, "run_times": {"this_property": ["Our DFT code, r²SCAN single point with Bader charges (10 atoms, 576 k-points): 32 s on 4 vCPUs (AMD EPYC)."]}}